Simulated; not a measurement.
{"property": "core-level binding energies and their shifts (XPS)", "surface": "bare Rh(111)", "species": "SiH2 (silylene), after a reaction on the surface. It is split into SiH (bonded to the surface's Rh) and H (bonded to the surface's Rh). Within the adsorbate 1 Si–H bond opened.", "structure_from": "r²SCAN+rVV10 in our DFT code relaxed it, after a search with a learned potential. That search was for the whole adsorbate and met this product on the way, so other products may lie lower, and the barrier to it wasn't calculated. In that functional it lies at -5.43 eV from the clean slab and the free adsorbate.", "series": ["Core levels of the products of the adsorption of SiHx on bare Rh(111), changing the number of H", "Core levels of the products of the adsorption of SiH2 on the close-packed faces of bare metals, changing the metal"], "slab": "The slab was cut from the bulk crystal, with 4 atomic layers. The lowest 2 are held at the bulk's places. Here its cell has 64 Rh, Si and 2 H in all, on 0.99 nm², which makes 1.01 of the added species per nm².", "definition": "A binding energy is the energy that takes one electron out of that atom's core shell, with the other electrons relaxed and the nuclei held, as in the main line of an X-ray photoelectron spectrum (XPS). It counts from the Fermi level. For a shift from a gas, the clean face's work function is added. A shift is this line less the other, so that a positive one is a higher binding energy. Its initial-state part is the change in the depth of the shell's Kohn–Sham level without a hole, and its final-state part is the rest, which is negative where the hole is better screened. Satellites, multiplets and vibrations are left out.", "method": "Plane-wave PAW DFT in VASP 6.6.1, in r²SCAN, RPBE and PBEsol, all on that one structure, with a cutoff of 450 eV, real-space projectors, Gaussian smearing of 0.15 eV, a Γ-centred 3×3 mesh, and the Coulomb kernel cut off across the vacuum. The PAW files are Rh, Si_GW and H. Each energy is the difference of two self-consistent total energies, with and without the hole (ΔSCF). The hole is spherical and has no spin, and the rest of the core is frozen. The runs have no spin. The electron goes to the Fermi level. Our own classical correction, for a charge and its mirror image with the calculated dipole, takes out the repulsion of the hole's periodic images. Charges are Bader's, from critic2, and count the hole's own. They're only a rough guide to a shift, since a hole makes its atom's basin swell, and the border between two atoms of one element moves easily. So a species' gain of Bader electrons overstates what the hole draws from the slab, most of all where its atom is bonded to the surface. A bond here is a distance within about 0.4 Å of the sum of two covalent radii. For H that is 0.3 Å, so a line's fragment may be named without an H that bridges to the surface.", "scale": "The calculation gives only differences, so each functional is made to match one measured line of each element, which no shift depends on: Si 2p3/2 at 107.1 eV in SiH4 gas (our estimate from the 107.3 eV that Ozaki et al., 2016 give for Si 2p, which we take for the doublet's centre); Rh 3d5/2 at 307.2 eV from the Fermi level in rhodium (as given by the X-Ray Data Booklet).", "known_errors": "Our lab check was on faces of metals, clean and with atoms or small molecules. r²SCAN missed 19 measured shifts of the substrate's own top atoms by 0.07 eV on average, or 20% of their mean size (RPBE by 0.06 eV and PBEsol by 0.06 eV), and by 0.1 at most, and had the right sign in 15 of the 15 of 0.2 eV or more. It missed 34 binding energies by 0.20 eV on average, or 0.05% (RPBE by 0.26 eV and PBEsol by 0.27 eV), and by 0.7 at most. In a change of those from one species or surface to another it missed by 0.29 eV, or 23% of the changes' mean size. That met our own marks. It had no case like this one, with such a species on this sort of substrate, so these values' errors may be larger. On the molecules by which we chose the PAW files, r²SCAN's shifts differed on average from those of all-electron PySCF, whose whole core relaxes, by 0.18 eV for Si (7%; 6 molecules; 0.11 eV in the final-state part alone). No all-electron calculation has tested the frozen core of Rh. In tests on Al, Cu or Ru, a line moved by 0.02 eV on average and 0.07 at most with the holes twice as far apart, at the same coverage (6 holes, in PBEsol); by 0.01 eV on average and 0.02 at most with a finer k-mesh (6 holes, in PBEsol); by 0.04 eV on average and 0.14 at most with a cutoff of 600 eV and exact projectors (6 holes, in r²SCAN). At the top of a tall species the holes' distance moved one by 0.11 eV. No thicker slab of a metal was tested. No shift of a surface species from a free molecule was checked against measurements, and such a one also has the error of the face's vacuum level. The lines are for this coverage, and include the field of the species in the other cells. In three PBEsol tests outside metals, a quarter of the coverage moved a line by 0.14 to 0.37 eV, or 14 to 27% of the species' change to the vacuum level. A line also depends on its structure: bonds 0.02 Å shorter moved one molecule's Hf 4f by 0.22 eV.", "substrate": {"about": "Its own lines are of a hole in a supercell of 64 atoms of the bulk crystal, at the slab's calculated lattice. The scales' crystals have lattices of their own, so even a pure metal's line can differ a little from the one that sets its scale.", "binding_energy_eV": {"Rh 3d5/2": {"r²SCAN": 307.22, "RPBE": 307.22, "PBEsol": 307.22}}, "clean_face's_work_function_eV": {"r²SCAN": 5.14, "RPBE": 4.97, "PBEsol": 5.29}, "work_function_with_the_species_in_r²SCAN_eV": 5.03}, "lines": [{"line": "Si 2p3/2", "atom": "Si1", "which_is": "Si in SiH, bonded to H, and to 3 Rh of the surface", "atoms_like_it_with_itself": 1, "bond_lengths_ang": {"H": [1.49], "surface Rh": [2.28, 2.28, 2.29]}, "height_over_the_clean_face's_outermost_heavy_atom_ang": 1.7, "binding_energy_eV": {"r²SCAN": 99.01, "RPBE": 99.1, "PBEsol": 99.19}, "shifts": [{"from": "free SiH2's Si bonded to 2 H", "eV": {"r²SCAN": -4.14, "RPBE": -4.23, "PBEsol": -3.94}, "initial-state_part_in_r²SCAN_eV": 0.34, "final-state_part_in_r²SCAN_eV": -4.48}], "in_r²SCAN": {"bader_charge_without_and_with_the_hole_e": [1.62, 0.43], "species'_gain_of_bader_electrons_with_the_hole": 1.86, "correction_for_the_hole's_images_already_included_eV": 0.0}}, {"line": "Rh 3d5/2", "atom": "Rh2", "which_is": "surface Rh bonded to H and 9 Rh, and to Si of the species", "atoms_like_it_with_itself": 1, "bond_lengths_ang": {"H": [1.79], "Rh": "2.68 to 2.78", "species Si": [2.29]}, "height_over_the_clean_face's_outermost_heavy_atom_ang": 0.1, "binding_energy_eV": {"r²SCAN": 307.02, "RPBE": 307.0, "PBEsol": 306.96}, "shifts": [{"from": "the substrate's own line", "eV": {"r²SCAN": -0.2, "RPBE": -0.22, "PBEsol": -0.26}, "initial-state_part_in_r²SCAN_eV": -0.43, "final-state_part_in_r²SCAN_eV": 0.23}], "in_r²SCAN": {"bader_charge_without_and_with_the_hole_e": [-0.31, -0.35], "correction_for_the_hole's_images_already_included_eV": 0.0}}, {"line": "Rh 3d5/2", "atom": "Rh3", "which_is": "surface Rh bonded to H and 9 Rh", "atoms_like_it_with_itself": 2, "bond_lengths_ang": {"H": [1.88], "Rh": "2.64 to 2.74"}, "height_over_the_clean_face's_outermost_heavy_atom_ang": 0.0, "binding_energy_eV": {"r²SCAN": 306.81, "RPBE": 306.8, "PBEsol": 306.79}, "shifts": [{"from": "the substrate's own line", "eV": {"r²SCAN": -0.41, "RPBE": -0.42, "PBEsol": -0.42}, "initial-state_part_in_r²SCAN_eV": -0.46, "final-state_part_in_r²SCAN_eV": 0.05}], "in_r²SCAN": {"bader_charge_without_and_with_the_hole_e": [0.0, -0.12], "correction_for_the_hole's_images_already_included_eV": 0.0}}, {"line": "Rh 3d5/2", "atom": "Rh4", "which_is": "surface Rh bonded to 9 Rh, and to Si of the species", "atoms_like_it_with_itself": 2, "bond_lengths_ang": {"Rh": "2.62 to 2.82", "species Si": [2.28]}, "height_over_the_clean_face's_outermost_heavy_atom_ang": 0.1, "binding_energy_eV": {"r²SCAN": 306.96, "RPBE": 306.93, "PBEsol": 306.91}, "shifts": [{"from": "the substrate's own line", "eV": {"r²SCAN": -0.26, "RPBE": -0.29, "PBEsol": -0.31}, "initial-state_part_in_r²SCAN_eV": -0.45, "final-state_part_in_r²SCAN_eV": 0.19}], "in_r²SCAN": {"bader_charge_without_and_with_the_hole_e": [-0.38, -0.42], "correction_for_the_hole's_images_already_included_eV": 0.0}}], "agreement_of_the_functionals": {"shifts_whose_sign_they_agree_on": 4, "shifts_whose_sign_they_disagree_on": 0, "their_mean_span": "0.10 eV, or 8% of the shifts' mean size"}, "clean_face's_top_atoms'_binding_energies_in_r²SCAN_eV": ["Rh bonded to 9 Rh, 0.0 Å deep: 306.79", "Rh bonded to 12 Rh, 2.2 Å deep: 307.41"], "structure": {"about": "In Å, with z along the outward normal. The atoms with lines are numbered, and the rest of the species and the slab's nearest atoms follow.", "cell_ang": [[10.714, 0.0, 0.0], [-5.357, 9.279, 0.0], [0.0, 0.0, 20.0]], "atoms": ["Si1 0.00 0.00 0.00", "Rh2 -0.01 1.64 -1.59", "Rh3 -4.00 -5.33 -1.67", "Rh4 -1.41 -0.75 -1.63", "H 0.00 -0.01 1.49", "H -0.02 3.17 -0.65", "Rh 1.41 -0.75 -1.63", "Rh -4.03 -0.71 -1.69", "Rh -2.69 -3.04 -1.69", "Rh -2.69 -4.58 -3.84", "Rh -1.34 -5.35 -1.70", "Rh -5.36 -4.59 -3.84", "Rh -4.02 -6.91 -3.84", "Rh -2.67 0.07 -3.85", "Rh -1.33 -2.25 -3.84", "Rh -1.38 3.95 -1.66", "Rh -5.36 -3.02 -1.70", "Rh -2.65 -7.67 -1.69", "Rh -2.72 1.61 -1.69", "Rh 0.00 -3.05 -1.69", "Rh -1.34 2.37 -3.84", "Rh 0.00 0.07 -3.82"]}, "run_times": ["the ground state of a slab in VASP, in PBEsol and then RPBE and then r²SCAN (67 atoms): 1,123 s on 16 vCPUs (AMD EPYC).", "a core hole of a slab in VASP, in PBEsol and then RPBE and then r²SCAN, 4 runs (67 atoms): 1,879 to 2,240 s each on 16 vCPUs (AMD EPYC, Intel Xeon)."]}